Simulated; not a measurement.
{"formula": "Na2PuSnCl8", "space_group": "P2/m", "property": "Bader charges", "method": {"name": "r²SCAN+U (U = 1 eV on Pu), with Bader's analysis of the density", "program": "our DFT code", "known_error": "In our tests on over 100 crystals, our DFT code's and VASP's mean charges of an element differed by 0.01 e in the median, and by about 0.3 e at most, in perchlorates, where our DFT code's match a calculation with all the electrons."}, "notes": ["Sites are numbered by element in the order of the structure's list, and are given only where an element's atoms differ by 0.05 e or more.", "A Bader charge is not an oxidation state: in a salt it's usually smaller, and in an alloy it also counts how the atoms share the space.", "Our own script averages the atoms' charges, and gives any maximum of the density on a bond between two like atoms of a non-metal or metalloid to those atoms.", "The values leave out spin–orbit coupling.", "The remaining notes are on the crystal's structure and ground state.", "r²SCAN+U can choose the wrong magnetic order, or give one to a crystal that really has none."], "caution": "The crystal's structure or ground state is in some doubt; see the notes after the results.", "structure": {"cell": {"a": 6.25, "b": 8.359, "c": 6.468, "beta": 92.94}, "sites": [["Na", "2i", 0, 0.2519, 0], ["Pu", "1g", 0.5, 0, 0.5], ["Sn", "1h", 0.5, 0.5, 0.5], ["Cl", "2m", 0.2277, 0, 0.1692], ["Cl", "2n", 0.2321, 0.5, 0.1853], ["Cl", "4o", 0.2837, 0.2583, 0.661]], "relaxed_in": "r²SCAN+U (U = 1 eV on Pu)", "starting_structure": "a calculated one from the Alexandria database"}, "values": {"mean_charges_e": {"Na": 0.89, "Pu": 2.08, "Sn": 1.7, "Cl": -0.7}, "charges_of_unlike_sites_e": {"Cl1": -0.76, "Cl2": -0.67, "Cl3": -0.68}, "mean_basin_volumes_Å3": {"Na": 9.4, "Pu": 20.9, "Sn": 17.1, "Cl": 34.6}}, "ground_state": {"method": "r²SCAN+U", "program": "our DFT code", "energy_above_hull_meV_per_atom": 82, "magnetic_order": "antiferromagnetic"}, "notes_on_the_results": {"notes": ["The remaining notes are on the crystal's structure and ground state.", "The ground state's moments on plutonium are the spins alone, without the orbital moments that spin–orbit coupling brings. The real moments on plutonium, and their order, may be quite different, or they may vanish."]}, "run_times": {"this_property": ["Our DFT code, r²SCAN+U single point with Bader charges (24 atoms, 128 k-points, spin-polarised): 2.1 min on 16 vCPUs (Intel Xeon)."]}}